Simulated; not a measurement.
{"formula": "C22H34Cu2I2O4S4", "space_group": "C2/m", "property": "refractive index and optical absorption", "method": {"name": "r²SCAN+rVV10 by independent particles, moved to HSE06's gap, without excitons, local fields, phonons or spin–orbit coupling", "program": "dft", "known_error": "In our tests on 54 crystals with direct gaps over 1.2 eV, it missed the refractive index measured below the gap by 3% on average, while Abbe numbers were about a quarter too high, and absorption near the edge was often only half the measured."}, "notes": ["Local fields would lower the index and the absorption most for light polarised perpendicular to its chains. If p, d or f levels of I form a band edge, spin–orbit coupling mixes them, which can brighten a weak or forbidden transition, though not one that parity forbids, and can shrink the spread between polarisations.", "The onsets share the error of HSE06's gap. In our tests on 80 compounds of Cu or Ag, HSE06 missed the measured gap by 0.35 eV on average, and was usually too narrow.", "Coordinates of k are in the reciprocal axes of the conventional cell.", "The remaining notes are on the crystal's structure and ground state.", "r²SCAN binds monovalent Cu in halides too weakly against divalent Cu and the metal, by 0.3 to 0.5 eV for each Cu atom in our tests against measurement. So it makes the real CuCl, CuBr and CuI unstable, and halides with less Cu too stable.", "r²SCAN+rVV10 puts Cu's and Ag's filled d levels too high, so such a compound's gap is typically 0.6 to 1.1 eV too narrow, and can close."], "caution": "Some of these results are doubtful; see the notes after them.", "structure": {"cell": {"a": 8.159, "b": 18.673, "c": 9.286, "beta": 106.4}, "sites": [["Cu", "4i", 0.1692, 0, 0.5552], ["H", "4g", 0, 0.3685, 0], ["H", "8j", 0.0825, 0.1491, 0.1324], ["H", "8j", 0.0846, 0.3668, 0.7806], ["H", "8j", 0.102, 0.4439, 0.6772], ["H", "8j", 0.0769, 0.1559, 0.627], ["H", "8j", 0.1932, 0.1954, 0.0208], ["H", "8j", 0.2156, 0.2389, 0.3716], ["H", "8j", 0.159, 0.2628, 0.7567], ["H", "8j", 0.2095, 0.1305, 0.8027], ["C", "4g", 0, 0.4267, 0], ["C", "8j", 0.01, 0.4624, 0.8708], ["C", "8j", 0.0252, 0.418, 0.7414], ["C", "8j", 0.0806, 0.1972, 0.0637], ["C", "8j", 0.2361, 0.265, 0.272], ["C", "8j", 0.2087, 0.1578, 0.6984], ["O", "8j", 0.086, 0.2608, 0.1493], ["S", "8j", 0.1765, 0.3974, 0.4017], ["I", "4i", 0.0266, 0, 0.2598]], "relaxed_in": "r²SCAN+rVV10", "starting_structure": "a measured one from the Crystallography Open Database"}, "values": {"refractive_index_at_long_wavelengths": 1.82, "electronic_permittivity": 3.31, "refractive_index_at_589_nm": 1.86, "refractive_index_at_589_nm_by_polarisation": {"at 6° from a": 1.8, "along b": 1.86, "nearly perpendicular to the ab plane": 1.92}, "birefringence_at_long_wavelengths": 0.101, "birefringence_at_589_nm": 0.12, "abbe_number": 28, "onset_of_direct_absorption_at_1_per_μm_eV": 4.35, "onset_above_band_gap_eV": 0.76, "onset_of_direct_absorption_at_10_per_μm_eV": 5.12, "direct_absorption_at_589_nm_per_μm": 0, "efficiency_of_an_ideal_solar_cell_0.5_μm_thick_by_direct_absorption_percent": 0.1}, "ground_state": {"method": "r²SCAN+rVV10", "program": "dft", "energy_above_hull_meV_per_atom": 147, "magnetic_order": "none"}, "notes_on_the_results": {"notes": ["Every transition is moved up by 1.06 eV, which makes the least direct gap 3.64 eV, as in HSE06. The band gap in HSE06 is 3.59 eV, and without phonons nothing is absorbed between the two.", "The transition across r²SCAN+rVV10's least direct gap, at the zone-boundary point k = (0.5, 0.5, 0), is forbidden or nearly so: its Kane energy 2|p|²/m is under 0.01 eV. The first transition at that point whose mean Kane energy is 1 eV or more lies 1.25 eV higher.", "Direct absorption that is under 1 per μm, but can still matter in a thick piece, begins at the least direct gap of 3.64 eV.", "Some polarisation reaches 1 per μm at 3.84 eV, and each has done so by 4.40 eV. But they don't all reach it at once until 4.75 eV.", "Up to 11 eV, the mean ε₂, smoothed by 0.1 eV, has peaks of 3.6 at 5.6 eV and 2.6 at 7.2 eV.", "Spin–orbit coupling, which is left out, narrows the least direct gap by 0.09 eV, and may move the onsets by as much."]}, "run_times": {"this_property": ["HSE06 single point with band energies (68 atoms, 20 k-points, bands at 3 k-points): 46 s on 32 vCPUs (AMD EPYC).", "r²SCAN+rVV10 single point with independent-particle optics (68 atoms, 40 k-points, 20-point k-mesh for the optics, 285 bands, k·p interpolation between the k-points): 59 s on 16 vCPUs (AMD EPYC).", "r²SCAN+rVV10 single point with independent-particle optics (68 atoms, 40 k-points, 1 k-point for the optics, 95 empty bands): 43 s on 16 vCPUs (AMD EPYC).", "Together these used 52 vCPU-minutes."]}}